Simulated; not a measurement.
{"formula": "La2ZnSe4", "space_group": "P2_1/m", "property": "band gap", "method": {"name": "HSE06, without phonons or spin–orbit coupling, but for the values that name the coupling", "program": "dft", "known_error": "In our tests on 27 semiconductors to which it gave under 1 eV, HSE06 missed the measured gap by 0.2 eV on average."}, "notes": ["Coordinates of k are in the reciprocal axes of the conventional cell."], "values": {"band_gap_eV": 0.89, "gap_type": "indirect", "valence_top_at": "Γ", "conduction_bottom_at": "zone-boundary point k = (0.5, 0, 0)", "least_direct_gap_eV": 1.18, "least_direct_gap_at": "zone-boundary point k = (0.5, 0, 0)", "band_gap_with_spin_orbit_eV": 0.86}, "measured": ["Measured on ZnLa2Se4 (phase not stated): band gap 1.86 eV."], "structure": {"cell": {"a": 6.805, "b": 6.868, "c": 8.273, "beta": 107.83}, "sites": [["La", "2e", 0.2274, 0.25, 0.0576], ["La", "2e", 0.2431, 0.25, 0.5608], ["Zn", "2e", 0.76, 0.25, 0.1918], ["Se", "2e", 0.5648, 0.25, 0.8944], ["Se", "2e", 0.5649, 0.25, 0.3897], ["Se", "4f", 0.0113, 0.5105, 0.2564]], "relaxed_in": "r²SCAN+rVV10", "starting_structure": "a calculated one from the Alexandria database"}, "ground_state": {"method": "r²SCAN+rVV10", "program": "dft", "energy_above_hull_meV_per_atom": 85, "band_gap_eV": 0.6, "magnetic_order": "none"}, "notes_on_the_results": {"notes": ["The gap with spin–orbit coupling is HSE06's, less the 0.03 eV that the coupling takes from the gap in r²SCAN on this structure."]}, "run_times": {"this_property": ["HSE06 single point with band energies (14 atoms, 54 k-points, bands at 3 k-points): 33 s on 32 vCPUs (AMD EPYC).", "r²SCAN single point (14 atoms, 24 k-points): 10 s on 4 vCPUs (AMD EPYC).", "r²SCAN single point (14 atoms, 120 k-points): 12 s on 16 vCPUs (AMD EPYC).", "r²SCAN single point with band energies, 2 runs (14 atoms, 60 k-points): 10 s (bands at 21 k-points) and 21 s (bands at 130 k-points) on 16 vCPUs.", "r²SCAN single point with band energies (14 atoms, 60 k-points, bands at 10 k-points): 21 s on 4 vCPUs (AMD EPYC).", "r²SCAN+SOC single point with band energies (14 atoms, 48 k-points, with a search for the band edges over many further k-points): 23 s on 16 vCPUs (AMD EPYC).", "Together these used 37 vCPU-minutes.", "Of these, the runs added for a study of the band edges with spin–orbit coupling (methods run: r²SCAN, r²SCAN+SOC) used 20 vCPU-minutes.", "A calculation may also rest on runs that weren't added for it."]}}